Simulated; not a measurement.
{"film": "amorphous Ga–Zn oxide (Ga:Zn = 5:1)", "defect": "one added O", "series": "Added O atoms in amorphous Ga–Zn oxide (Ga:Zn = 5:1), from site to site", "method": "Plane-wave PAW DFT in our DFT code, at the one k-point (¼, ¼, ¼) and at the film's own fixed lattice. r²SCAN found the structures, with the middle of a smooth cutoff at 330 eV in the searches and then at 540 eV. HSE06, DD-PBE0 and HISS are single points at those structures, at 510 eV. DD-PBE0 has 1/ε∞ = 0.309 of exact exchange, by the film's calculated ε∞, and HISS is a double range-separated hybrid. An even number of electrons was relaxed without spin, and then tested for a lower magnetic state in r²SCAN, but in the hybrids only at a peroxide's saddles with a narrow gap. \"HSE06, relaxed\" is no single point, but has each structure converged again in HSE06. At each charge DFT relaxed starting structures about the site. Where a first round of those gave a form of the wanted sort, with an even number of electrons, a learned potential proposed more. The lowest form of that sort was taken, which needn't be the lowest in the cell. Where hops were searched, it then settled, step by step, into any lower minimum that it reaches with its charge kept, either over less than 0.2 eV or, if that minimum is no hop away, by a way no higher than its lowest hop. The film wasn't annealed about it. At −2 the added O is an oxide ion like the rest, and is taken to be the one that is left over when all O are matched to the perfect film's sites by the least movement. At 0 two O are bonded, as a peroxide. The first starts lay within about 3.5 Å of the chosen O, and were followed wherever they relaxed to. The charge −1, which has one hole within 4.2 Å of the added O, was searched from their forms. A single hole counts as trapped if two atoms have at least 0.45 of its spin in r²SCAN, by Hirshfeld's moments. r²SCAN tends to spread a hole, and to distort the film too little about it. It may find none where a hybrid would, and the hybrids' single points may bind one too weakly. That, or a missed form, would make the correlation energy U too low. So a hole was also relaxed in HSE06 directly, with the metals pushed back from one O near the defect, and the spin set there. It began from r²SCAN's lowest minimum, or from the form with no hole, and r²SCAN's starts may include its result. In \"HSE06, relaxed\", levels and comparisons between sites take the lower of the two forms, unless that hole went over 4.2 Å away. Where it's over 0.1 eV the lower, those comparisons leave out the other methods' values that involve this charge, as a film's means always do. They leave out those values in every method where HSE06's hole didn't stay at the defect, and r²SCAN's lies over 0.2 eV above one that spread or went elsewhere. A formation energy has the Fermi level at the same method's conduction edge, counts O from ½O₂ at rest, and has Kumagai and Oba's correction for a charge's images. A level (q/q′) is the Fermi level at which those charges' lowest forms tie. Unless they say otherwise, levels are counted from the same method's conduction edge in the perfect cell, with its atoms at rest, so a positive one is in the band. The valence edge is that cell's highest filled level, and a level under it means that the holes would rather be in the band. Two charges' forms may lie at different places, and what is calculated from both then includes the energy of that move. The edges are from a 2×2×2 mesh through Γ. Electrons that spread over more than a quarter of the atoms are the band's, and give no value. Atoms' charges and spins, lengths and harmonic wavenumbers are r²SCAN's, the last with all but the defect's own atoms held. A free energy adds the ideal gases, those atoms' modes and an O₂'s spin states, less the chosen O's three modes for each O of the film that those atoms include or replace, and no other change in the film's vibrations or edges. To see whether the glass itself had relaxed, each of r²SCAN's forms was undone and relaxed, which can miss a gain. A form one hop away wasn't, and may include one. It's the end of a hop that was recorded, and others may end lower. In, Ga and Zn count as bonded to O, F or N within 2.65, 2.35 and 2.5 Å, and to Cl within 0.35 more. Two anions are bonded within 2.1 Å, or 2.3 with Cl. A metal's count of O leaves out an added O₂. Its bond to O is broken or made if it passes that length by 0.15 Å on both sides. Coordinates are in Å from the middle of the defect's anions, or from the O that has most of a lone hole, as are a form's distances to the chosen site and to other forms. The film's change leaves out any atom that is added or taken out, with its bonds.", "film's_making": "The film is modelled by 8 cubic, periodic and stoichiometric cells of 174 atoms, with no surface and no hydrogen of their own. A learned potential cooled each from a melt, at 10 K/ps from 1,900 to 700 K, at no pressure. r²SCAN relaxed the cells to zero pressure, though a cube keeps a shear stress of about 1 GPa, and aged them: it put a vacancy (neutral, and +2) or a proton at each O, or a hydride beside each metal atom, relaxed, undid that and relaxed again, and kept any form that was over 0.04 eV lower with no O–O or metal–metal bond. A wider search can still find lower ones. A sputtered or ALD film isn't made so, and its structure may differ.", "known_errors": "At 30 sites of ten such defects in three compositions, r²SCAN's search was repeated with up to twice the starts and other random shakes. Of their 55 forms, 51 kept their energy within 0.05 eV. The other four differed by 0.3 to 0.5 eV (20 to 35% of r²SCAN's mean gap), two each way, so a search can miss a lower form. In cells four times as large, relaxed again in r²SCAN at the lower cutoff and with no new search, 55 formation energies moved by 0.13 eV, and 39 levels by 0.12 (root mean squares; both about 9% of that gap). Those of charged added O, of two holes and of two trapped electrons moved by up to 0.5. At the same structures, 16 r²SCAN levels differed in VASP by 0.04 eV, and 47 formation energies by 0.08 (root mean squares; 3 and 6% of that gap). From each method's conduction edge, 27 two-electron levels of added O, and of N, F or Cl in an O's place, lay on average 0.60 eV higher in r²SCAN than in the RPA with G₀W₀'s edge, and 0.42 higher in HSE06 (20 and 14% of G₀W₀'s gap). DD-PBE0's and HISS's differed from the RPA's by 2 and 4% of it (root mean squares).", "lab_check": "No energy or level of this defect in an amorphous film was compared with a measurement, so those and their trends with composition are unchecked. We found no sound measured energy of a peroxide of In, Ga or Zn. In crystals, the enthalpies of making Li₂O₂, SrO₂ and BaO₂ from their metals' oxides and O₂ were compared with measured ones, at 298 K and with r²SCAN's harmonic modes. HSE06's were too high by 0.29 eV for each added O (a root mean square; 49% of their size), which misses our bar of 0.2 eV, DD-PBE0's by 49%, HISS's by 41% and r²SCAN's by 27%. HSE06's changes between metals were off by 17% of the measured changes, within our bar of 50%. HSE06's gap of amorphous InGaZnO₄ is 21% under measured ones, and DD-PBE0's and HISS's are 8 to 9% over.", "cell": {"atoms": "Ga60 Zn12 O102", "side_Å": 12.89, "film's_density_g/cm³": 5.2}, "site": "cell 2, site 161, an O that was chosen at random, apart from its cell's others", "cell's_gap_eV": {"r²SCAN": 2.14, "HSE06": 3.33, "DD-PBE0": 4.63, "HISS": 4.25, "HSE06, relaxed": 3.37}, "calculated_static_permittivity_in_the_correction": 11.0, "charges": [{"charge": "0", "starting_structures": "51", "it_is": "a peroxide ion", "bonds": ["O–O at 1.471 Å"], "its_anions": [{"atom": "O", "its_metals_(and_how_many_O_each_has)": "Ga at 1.93 Å (4 O), Ga at 1.95 Å (5 O)", "Bader_charge_e": -0.76}, {"atom": "O", "its_metals_(and_how_many_O_each_has)": "Ga at 2.02 Å (5 O), Ga at 2.04 Å (4 O)", "Bader_charge_e": -0.7}], "from_the_chosen_site_Å": 3.58, "film's_change": {"furthest_move": "O by 0.75 Å", "move_over_0.5_Å": "3 O and 1 Ga", "bonds_broken": "2 Ga–O", "bonds_made": "1 Ga–O"}, "atoms_within_3.5_Å_xyz": "O -0.22 -0.70 0.05; O 0.22 0.70 -0.05; Ga -1.45 1.37 0.91; Ga -0.02 -1.23 1.89; Ga 0.03 -1.77 -1.56; Ga 1.98 0.94 -1.01; O -0.99 0.27 2.33; O -2.54 0.70 -0.44; O 2.25 -1.01 -1.08; O -0.47 -0.07 -2.68; Ga -1.86 1.12 -2.12; O 1.82 -1.41 2.03; O 0.71 -2.98 -0.21; O 1.45 2.73 -0.83; Ga 2.40 -2.31 0.35; Zn -3.07 -1.10 -1.17; O -1.71 -2.33 -1.93", "its_own_atoms'_wavenumbers_cm⁻¹": [870, 621, 489, 376, 292, 259], "formation_energy_eV": {"r²SCAN": 0.74, "HSE06": 0.94, "DD-PBE0": 0.92, "HISS": 0.85, "HSE06, relaxed": 0.92}, "to_add_for_a_free_energy_eV": {"against": "0.2 bar of O₂"}}, {"charge": "−1", "starting_structures": "8, of which 4 spread the hole over many atoms", "its_anions": [{"atom": "O", "its_metals_(and_how_many_O_each_has)": "Zn at 1.97 Å (5 O), Ga at 2.01 Å (6 O), Zn at 2.04 Å (4 O)", "Bader_charge_e": -0.95, "spin": 0.61}], "atoms_with_at_least_0.1_of_the_hole's_spin": [{"atom": "O", "its_metals_(and_how_many_O_each_has)": "Zn at 1.97 Å (5 O), Ga at 2.01 Å (6 O), Zn at 2.04 Å (4 O)", "Bader_charge_e": -0.95, "spin": 0.61, "is_the_defect's_own_atom": true}, {"atom": "O", "its_metals_(and_how_many_O_each_has)": "Ga at 1.82 Å (4 O), Ga at 1.93 Å (6 O), Zn at 2.09 Å (5 O)", "Bader_charge_e": -1.16, "spin": 0.29, "from_the_first_Å": 2.38, "is_the_defect's_own_atom": false}], "from_the_chosen_site_Å": 6.18, "film's_change": {"furthest_move": "Zn by 1.19 Å", "move_over_0.5_Å": "2 Zn and 3 O", "bonds_broken": "2 Ga–O and 2 Zn–O", "bonds_made": "2 Ga–O and 1 Zn–O"}, "atoms_within_3.5_Å_xyz": "O 0.00 0.00 0.00; Zn 1.05 -1.49 -0.76; Ga -1.28 0.24 -1.54; Zn 0.02 0.28 2.02; O -2.05 -1.13 -0.41; Ga -0.33 2.68 0.33; O -0.46 -1.37 -2.34; O -1.55 2.10 -0.92; O 2.74 -0.40 0.21; O -1.86 0.64 2.06; O 0.66 2.14 1.80; O -0.17 1.11 -2.89; Ga -2.87 -0.47 1.07; O 0.79 -3.04 0.33; O 0.75 -1.29 2.80; O 2.09 -1.07 -2.44", "formation_energy_eV": {"r²SCAN": -0.62, "HSE06": -0.54, "DD-PBE0": -1.15, "HISS": -1.14, "HSE06, relaxed": -0.57}, "of_which_the_images'_correction_in_r²SCAN_eV": 0.08, "the_hole_as_it_relaxed_in_HSE06_directly,_with_that_method's_lengths_and_spins": {"its_anions": [{"atom": "O", "its_metals_(and_how_many_O_each_has)": "Zn at 1.98 Å (5 O), Ga at 2.04 Å (6 O), Zn at 2.07 Å (4 O)", "spin": 0.72}], "atoms_with_at_least_0.1_of_the_hole's_spin": [{"atom": "O", "its_metals_(and_how_many_O_each_has)": "Zn at 1.98 Å (5 O), Ga at 2.04 Å (6 O), Zn at 2.07 Å (4 O)", "spin": 0.72, "is_the_defect's_own_atom": true}, {"atom": "O", "its_metals_(and_how_many_O_each_has)": "Ga at 1.80 Å (4 O), Ga at 1.91 Å (6 O), Zn at 2.07 Å (5 O)", "spin": 0.21, "from_the_first_Å": 2.37, "is_the_defect's_own_atom": false}], "from_the_chosen_site_Å": 6.21, "from_the_other_charges'_forms_Å": {"0": 5.3, "−2": 0.5}, "film's_change": {"furthest_move": "Zn by 1.17 Å", "move_over_0.5_Å": "2 Zn and 3 O", "bonds_broken": "2 Ga–O and 2 Zn–O", "bonds_made": "2 Ga–O and 1 Zn–O"}, "formation_energy_eV": {"HSE06, relaxed": -0.57}}}, {"charge": "−2", "starting_structures": "48", "it_is": "an oxide ion", "its_anions": [{"atom": "O", "its_metals_(and_how_many_O_each_has)": "Ga at 1.97 Å (5 O), Ga at 1.98 Å (6 O), Zn at 1.99 Å (5 O), Zn at 2.06 Å (4 O)", "Bader_charge_e": -1.33}], "from_the_chosen_site_Å": 6.2, "film's_change": {"furthest_move": "Zn by 1.45 Å", "move_over_0.5_Å": "2 Zn and 3 O", "bonds_broken": "2 Ga–O and 2 Zn–O", "bonds_made": "3 Ga–O and 1 Zn–O"}, "atoms_within_3.5_Å_xyz": "O 0.00 0.00 0.00; Ga -0.26 1.92 0.34; Ga -1.35 -0.19 -1.43; Zn 0.97 -1.64 -0.58; Zn 0.03 -0.19 2.05; O -1.67 1.77 -0.95; O 0.76 1.69 1.94; O -2.26 -1.58 -0.48; O -1.87 0.11 2.11; O -0.44 -1.78 -2.19; O 2.77 -0.84 0.31; O -0.25 0.68 -2.87; O 0.74 2.77 -1.05; Ga -2.90 -0.98 1.08; O 0.67 -3.31 0.37; O 0.75 -1.75 2.86; O 2.09 -1.49 -2.34; Ga -0.58 2.45 -2.43", "its_own_atoms'_wavenumbers_cm⁻¹": [544, 488, 347], "highest_filled_Kohn–Sham_level,_where_it's_over_the_valence_edge_and_lies_at_the_defect,_from_the_conduction_edge_eV": {"HSE06": -2.71, "DD-PBE0": -4.01, "HISS": -3.68, "HSE06, relaxed": -2.76}, "formation_energy_eV": {"r²SCAN": -2.24, "HSE06": -2.57, "DD-PBE0": -3.76, "HISS": -3.65, "HSE06, relaxed": -2.62}, "of_which_the_images'_correction_in_r²SCAN_eV": 0.39, "to_add_for_a_free_energy_eV": {"against": "0.2 bar of O₂"}}], "between_the_charges'_forms_in_r²SCAN_Å": {"0 and −1": 5.3, "0 and −2": 5.4, "−1 and −2": 0.5}, "levels_from_the_conduction_edge_eV": {"(0/−2)": {"r²SCAN": -1.49, "HSE06": -1.76, "DD-PBE0": -2.34, "HISS": -2.25, "HSE06, relaxed": -1.77}, "(0/−1)": {"r²SCAN": -1.37, "HSE06": -1.47, "DD-PBE0": -2.07, "HISS": -1.99, "HSE06, relaxed": -1.49}, "(−1/−2)": {"r²SCAN": -1.61, "HSE06": -2.04, "DD-PBE0": -2.61, "HISS": -2.51, "HSE06, relaxed": -2.06}}, "those_levels_over_the_valence_edge_eV": {"(0/−2)": {"r²SCAN": 0.65, "HSE06": 1.57, "DD-PBE0": 2.29, "HISS": 2.0, "HSE06, relaxed": 1.59}, "(0/−1)": {"r²SCAN": 0.77, "HSE06": 1.85, "DD-PBE0": 2.56, "HISS": 2.26, "HSE06, relaxed": 1.88}, "(−1/−2)": {"r²SCAN": 0.52, "HSE06": 1.29, "DD-PBE0": 2.02, "HISS": 1.74, "HSE06, relaxed": 1.31}}, "correlation_energy_U,_the_second_electron's_level_less_the_first's_eV": {"r²SCAN": -0.25, "HSE06": -0.57, "DD-PBE0": -0.54, "HISS": -0.52, "HSE06, relaxed": -0.57}, "stablest_of_these_charges_at_the_conduction_edge,_before_any_hop": {"r²SCAN": "−2", "HSE06": "−2", "DD-PBE0": "−2", "HISS": "−2", "HSE06, relaxed": "−2"}, "those_methods_agree_on_it": true, "notes": ["At charge 0, the film doesn't go back once the defect is undone, but in r²SCAN stays 0.07 eV over where it began.", "At charge −1, the film doesn't go back once the defect is undone, but in r²SCAN stays 0.11 eV over where it began.", "At charge −2, the film doesn't go back once the defect is undone, but in r²SCAN stays 0.11 eV over where it began."], "note_on_the_runs": "A run of rough relaxations has up to four, with the time of all and the steps of the longest.", "run_times": ["rough r²SCAN relaxations of a search, in our DFT code, 39 runs (174 to 175 atoms): 88 to 2,626 s each on 4 vCPUs (AMD EPYC, AMD EPYC 9755, Intel Xeon).", "relaxations with a learned potential, and not DFT, 2 runs (175 atoms): 8 s each on one shared H100.", "r²SCAN relaxation and single point, in our DFT code, 7 runs (174 to 175 atoms): 204 to 609 s each on 8 vCPUs (AMD EPYC, AMD EPYC 9755, Intel Xeon).", "single points in HSE06, DD-PBE0, HISS, with the search for lower states, in our DFT code, 3 runs (175 atoms): 37 to 87 s each on one H100.", "HSE06 relaxation and single point, in our DFT code, 4 runs (175 atoms): 20 to 45 s each on one H100.", "r²SCAN force constants by finite differences, in our DFT code, 3 runs (174 to 175 atoms): 146 to 370 s each on 8 vCPUs (AMD EPYC, Intel Xeon).", "the molecule O₂ in each method, in our DFT code (2 atoms): 44 s on one H200.", "single points in HSE06, DD-PBE0, HISS, with the search for lower states, in our DFT code (174 atoms): 733 s on 16 vCPUs (AMD EPYC).", "HSE06 relaxation and single point, in our DFT code (174 atoms): 529 s on 16 vCPUs (Intel Xeon).", "single points in r²SCAN, HSE06, DD-PBE0, HISS, with the search for lower states, in our DFT code (174 atoms): 7,914 s on 32 vCPUs (Intel Xeon).", "single points in HSE06, with the search for lower states, in our DFT code (174 atoms): 40 s on one H100."]}